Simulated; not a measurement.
{"step": "Mo(CO)3* → Mo(CO)2* + CO*", "face": "Mo(111)", "about": "Part of a network of reactions for the thermal atomic layer deposition of Mo on itself. The slab was cut from the crystal at rev-vdW-DF2's lattice (a = 3.149 Å), and is 9.7 Å thick, with its lowest 50% of atoms held. In rev-vdW-DF2 its surface energy is 8% above that of the lowest face that was tried, (110). In rev-vdW-DF2's tests of this slab with Cl, CO and an adatom, a finer k-mesh than the energies' moved an energy of adsorption by up to 0.03 eV (1.5%), a wider cell (where the site was the same) by 0.010 eV (0.6%), and more held layers by 0.06 eV (3.7%), where the percentages are of those energies' mean size.", "method": "Plane-wave PAW DFT in our DFT code. rev-vdW-DF2 made the structures and vibrations, from starts that learned potentials proposed, and r²SCAN+rVV10, optB88-vdW and RPBE are single points on those structures. optB88-vdW is close kin to rev-vdW-DF2, so their agreement shows little, and RPBE has no dispersion, so it binds large fragments too weakly. A star marks what is adsorbed. Each fragment is alone in its cell on a clean face, where a film that grows is crowded and rough. Energies are electronic, with no zero-point energy unless they say so. The slab is Mo84, with its lowest 42 atoms held, in a cell of 1.20 nm² by 25 Å, with a dipole correction. Its k-mesh is 2×2 shifted for structures and 3×3 shifted for energies, which are extrapolated from a Gaussian smearing of 0.2 eV. Each energy had a search for lower electronic states. rev-vdW-DF2's also tested for a magnet, and the other methods have spin only where it found one. Wavenumbers are with the slab held still, so by the reduced mass the stretch of a bond to one of its atoms is too low, by up to about half where that atom is much the lighter. Reactants and products are each at their lowest found, and apart, from runs that aren't among those timed here. Atoms count as bonded within 1.22 times the sum of their covalent radii plus 0.1 Å, and hollows of different stacking aren't told apart.", "search": "The learned potential PET-MAD began 18 scans and 40 guesses with the bonds half made, and refined the lowest, which it also tried at 24 other places. Another learned potential climbed from 32 copies of the lowest tops. DFT tried 4 of the lowest paths, and a lower one may exist. Moves between sites and conformers are taken to be faster than the step. One calculator jumped between all these structures, which is the likely cause of any warning on its trajectory's energy.", "known_errors": ["Against 15 barriers of small molecules on Ru, Rh, Ir and NiAl, derived from measurements (three are those of functionals that match molecular beams, one of them RPBE), the mean absolute error was 0.41 eV (46% of the mean size) in rev-vdW-DF2, 0.50 (55%) in r²SCAN+rVV10, 0.35 (39%) in optB88-vdW and 0.16 (18%) in RPBE. On average rev-vdW-DF2 put the 7 from the gas 0.56 eV (77%) too low, the 5 splittings on the surface 0.29 eV (31%) too low and the 3 recombinations 0.28 eV (22%) too high. In rev-vdW-DF2, 29 differences between them of over 0.2 eV (0.87 on average) were 58% off, and 86% had the right sign. So rev-vdW-DF2 missed our pass mark (0.2 eV and 25%, with differences under 50% off and 85% right in sign). RPBE met it. Trends between faces are barely tested. No measured case had a halogen, a precursor or a large ligand, or was on Mo or a silicide.", "In all 26 whole reactions that were checked against tabulated enthalpies (of metal halides, carbonyls and RuO₄), all four methods put the way from the gaseous precursor to the film too far uphill, by a mean 1.6 to 1.9 eV a molecule (47% to 57% of the mean size). Their spread doesn't show this error, and how it's shared among the steps is unknown.", "A random 162 steps were searched again on PET-MAD alone, about three times as hard and from another seed. In rev-vdW-DF2 its top was over 0.1 eV lower (about 14% of a typical barrier) in 24, and that much higher in 11. Only 10 of the lower ones were converged saddles that lead to the products, and those were at most 0.5 eV lower.", "As a test of the program alone, VASP made r²SCAN+rVV10 single points on the same structures for 1099 steps of smaller fragments without spin. Its barriers differed from our DFT code's by a mean 0.004 eV (0.6% of their mean size), and by at most 0.03."], "outcome": "The top is a saddle that was converged on DFT's forces, with a negative curvature along its mode. DFT relaxations from its two sides gave the structures before and after it. Those could stop at 0.05 eV/Å, so either may be a shelf and no true minimum.", "top_above_the_reactants_eV": {"rev-vdW-DF2": 0.19, "r²SCAN+rVV10": 0.01, "optB88-vdW": 0.32, "RPBE": 0.96, "range": "0.95 eV, 257% of their mean size (0.31 eV without RPBE)"}, "reaction_energy_eV": {"rev-vdW-DF2": -0.11, "r²SCAN+rVV10": -0.17, "optB88-vdW": 0.08, "RPBE": 0.66, "range": "0.83 eV, 325% of their mean size (0.25 eV without RPBE)", "signs": "differ"}, "rates": {"about": "By transition-state theory, at kT/h over the highest in free energy of the top and the two sides, with no tunnelling, diffusion or count of equivalent paths. Where two fragments meet, a constant is per site, and is to be multiplied by both coverages. The adsorbate's atoms vibrate harmonically on a rigid slab, with imaginary modes and those under 50 cm⁻¹ raised to that, which understates the entropy of what is loosely bound.", "°C": [200, 300, 400], "forward": {"rev-vdW-DF2_zero_point_change_to_the_top_eV": -0.09, "rev-vdW-DF2_prefactor_over_the_top_at_300_°C_per_s": "5.4e+10", "log10_rate_constant_per_s": {"rev-vdW-DF2": [9.7, 9.8, 10.0], "r²SCAN+rVV10": [11.6, 11.5, 11.4], "optB88-vdW": [8.3, 8.7, 9.0], "RPBE": [1.4, 3.0, 4.2], "range": [10.2, 8.5, 7.2], "range_without_RPBE": [3.3, 2.8, 2.4]}}, "backward": {"rev-vdW-DF2_zero_point_change_to_the_top_eV": -0.01, "rev-vdW-DF2_prefactor_over_the_top_at_300_°C_per_s": "1.1e+13", "log10_rate_constant_per_s": {"rev-vdW-DF2": [9.9, 10.5, 10.9], "r²SCAN+rVV10": [11.2, 11.6, 11.8], "optB88-vdW": [10.6, 11.0, 11.4], "RPBE": [9.9, 10.5, 10.9], "range": [1.3, 1.1, 0.9], "range_without_RPBE": [1.3, 1.1, 0.9]}}}, "in_rev-vdW-DF2": {"apart": {"Mo(CO)3*": "Mo to 7 Mo; C to 1 Mo (×3)", "Mo(CO)2*": "Mo to 4 Mo; C to 2 Mo; O to 1 Mo (×2); C to 4 Mo", "CO*": "C to 4 Mo; O to 1 Mo"}, "along_the_path": {"before": {"eV_against_the_top_on_the_structures_mesh": -0.02, "parting_Mo1–C6_Å": 2.26, "bonded": "Mo to 7 Mo; C to 2 Mo (×2); O to 2 Mo (×3); C to 1 Mo"}, "top": {"eV_against_the_top_on_the_structures_mesh": 0.0, "parting_Mo1–C6_Å": 2.6, "bonded": "Mo to 7 Mo; C to 2 Mo (×2); O to 2 Mo (×3); C to 1 Mo"}, "after": {"eV_against_the_top_on_the_structures_mesh": -0.32, "parting_Mo1–C6_Å": 3.81, "bonded": "Mo to 7 Mo; C to 2 Mo (×2); O to 2 Mo (×2); C to 4 Mo; O to 1 Mo"}}, "at_the_top": {"bonds_to_the_slab_Å": {"Mo1–Mo(s)": [2.58, 2.75, 2.83, 2.89, 3.05, 3.06, 3.11], "C2–Mo(s)": [2.22, 2.53], "O3–Mo(s)": [2.32, 2.39], "C4–Mo(s)": [2.21], "O5–Mo(s)": [2.33, 2.38], "C6–Mo(s)": [1.99, 2.18], "O7–Mo(s)": [2.25, 2.31]}, "own_bonds_Å": {"Mo1–C2": 2.0, "C2–O3": 1.28, "Mo1–C4": 2.0, "C4–O5": 1.27, "Mo1–C6": 2.6, "C6–O7": 1.28}, "bader_charge_e": -2.52, "bader_charges_e": {"Mo1": 0.76, "C2": 0.01, "O3": -1.14, "C4": 0.08, "O5": -1.15, "C6": 0.07, "O7": -1.15}, "work_function_eV": {"clean": 4.27, "with_it": 4.69}, "d_band_centre_of_the_bonded_atoms_when_clean_eV": -0.15, "largest_move_of_a_slab_atom_Å": 0.26, "wavenumbers_cm-1": "66i 77 117 133 146 181 207 213 244 254 268 364 393 402 411 495 503 521 1254 1264 1319", "structure_Å": "Mo1 0.00 0.00 1.01; C2 -1.82 0.70 1.44; O3 -3.08 0.90 1.54; C4 0.67 -1.83 1.46; O5 1.01 -3.05 1.57; C6 2.29 1.20 1.25; O7 2.45 2.45 1.47; Mo(s) 0.04 0.07 -1.57; Mo(s) -2.49 0.57 -0.67; Mo(s) 0.87 -2.39 -0.67; Mo(s) 1.66 2.04 -0.66; Mo(s) -0.87 2.59 0.06; Mo(s) 2.68 -0.45 0.22; Mo(s) -1.73 -1.92 0.08; Mo(s) -4.96 1.09 0.08; Mo(s) 1.67 -4.77 0.07; Mo(s) 3.40 3.93 0.07"}}, "run_times": ["a search for a fragment's poses with the learned potential PET-MAD (91 atoms): 718 s on 16 vCPUs (Intel Xeon).", "a search for a step's saddles with the learned potential PET-MAD (91 atoms): 678 s on 16 vCPUs (Intel Xeon).", "rev-vdW-DF2 search for a saddle and its ends in our DFT code, with the learned potential PET-MAD choosing the steps, 2 runs (91 atoms): 695 to 1,624 s each on 16 vCPUs (AMD EPYC).", "rev-vdW-DF2 relaxation of a slab in our DFT code (84 atoms): 71 s on 16 vCPUs (Intel Xeon).", "rev-vdW-DF2 single point on a slab in our DFT code, with a search for lower electronic states, 3 runs (84 to 91 atoms): 55 to 929 s each on 16 vCPUs (AMD EPYC, Intel Xeon).", "r²SCAN+rVV10 single point on a slab in our DFT code, with a search for lower electronic states, 2 runs (84 to 91 atoms): 183 to 647 s each on 16 vCPUs (AMD EPYC, Intel Xeon).", "optB88-vdW single point on a slab in our DFT code, with a search for lower electronic states, 2 runs (84 to 91 atoms): 81 to 95 s each on 16 vCPUs (Intel Xeon).", "RPBE single point on a slab in our DFT code, with a search for lower electronic states, 2 runs (84 to 91 atoms): 58 to 168 s each on 16 vCPUs (AMD EPYC, Intel Xeon).", "searches for saddles and their ends with a learned potential, and not DFT (91 atoms): 46 s on one shared H100.", "rev-vdW-DF2 force constants of an adsorbate by finite differences in our DFT code, 2 runs (91 atoms): 386 to 1,015 s each on 16 vCPUs (AMD EPYC, Intel Xeon)."]}